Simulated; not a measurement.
{"formula": "NdPO4", "space_group": "P2_1/c", "property": "the electronic and static permittivities, Born charges and optical vibrations at Γ", "method": {"name": "the dielectric response, starting from the crystal as relaxed in HSE06+D3", "program": "our DFT code", "run_in": "HSE06+D3", "as_run": ["Our DFT code calculated the response to a field and the vibrations at Γ by perturbation theory in HSE06+D3, for the relaxed crystal. The force constants come from a coarser k-mesh than usual, and are corrected by the change that r²SCAN shows between the two."], "by_quantity": ["birefringence: HSE06+D3, of the electrons alone, at long wavelengths; in size", "refractive index: HSE06+D3, of the electrons alone, at long wavelengths"], "in_general": "Perturbation theory gives the electronic permittivity and, except in most magnets, the Born charges. Where it can't take the ground state's functional, another stands in. Harmonic vibrations give the ions' part. Against measurements, r²SCAN's electronic permittivity was typically 5% off (HSE06's 2%), at worst 31% high or 66% low, and the top frequency 3%. Across 120 crystals, r²SCAN's static permittivity was typically 4% off below 20, and 21% above. Our DFT code gives the electrons' response and force constants. A repeat uses VASP. Our own scripts take slopes where runs give only forces or Berry phases, impose symmetry and sum rules, find the modes, and apply Gonze and Lee's formulas.", "caveats": ["Our PAW files hold the 4f electrons of Nd in the core, as those of a trivalent ion, so its 4f moments and levels are left out unless a method treats that shell by name."]}, "notes": ["Our DFT code calculated the response to a field and the vibrations at Γ by perturbation theory in HSE06+D3, for the relaxed crystal. The force constants come from a coarser k-mesh than usual, and are corrected by the change that r²SCAN shows between the two."], "structure": {"cell": {"a": 6.365, "b": 6.927, "c": 8.085, "beta": 126.25}, "sites": [["Nd", "4e", 0.1818, 0.1573, 0.2814], ["P", "4e", 0.3105, 0.6623, 0.1974], ["O", "4e", 0.1179, 0.6669, 0.6184], ["O", "4e", 0.1922, 0.5048, 0.2517], ["O", "4e", 0.3359, 0.6047, 0.0269], ["O", "4e", 0.4111, 0.2124, 0.1238]], "relaxed_in": "HSE06+D3", "starting_structure": "a measured one from the Crystallography Open Database"}, "values": {"electronic_permittivity": 3.2, "static_permittivity": 10.4, "refractive_index": 1.788, "birefringence": 0.063, "lowest_optical_vibration_at_Γ_in_cm⁻¹": 89, "highest_vibration_at_Γ_without_the_longitudinal_shift_in_cm⁻¹": 1132, "highest_vibration_at_Γ_with_the_longitudinal_shift_in_cm⁻¹": 1211}, "notes_on_the_results": {"notes": ["Electronic permittivity ε∞, with the ions held: 3.12 along b, and from 3.12 to 3.35 in the plane of a and c, with a mean of 3.20. Well below the gap and above the vibrations, the mean gives a refractive index of 1.788, and the birefringence is 0.063.", "Born charges in e, as means over directions: Nd +4.09, P +3.61 (principal values +3.31, +3.40 and +4.11), O1 −1.95 (principal values −2.56, −1.76 and −1.52), O2 −1.93 (principal values −2.81, −1.90 and −1.08), O3 −1.93 (principal values −2.69, −1.83 and −1.25), O4 −1.89 (principal values −2.68, −1.94 and −1.06).", "Static permittivity, with the ions free and the cell held: 9.29 along b, and from 9.84 to 12.1 in the plane of a and c, with a mean of 10.4. Of the 7.22 that the ions add to the mean, 1.30 comes from the vibration at 212 cm⁻¹ (kinetic energy 53% O and 41% Nd), 0.97 from that at 189 cm⁻¹ (68% O and 23% Nd) and 0.97 from that at 165 cm⁻¹ (72% O and 19% Nd). The lowest vibration that adds 0.1 or more is at 95 cm⁻¹ (82% Nd and 13% O), and adds 0.12. The polar vibrations' mean frequency, weighted by what each adds and taken over inverse squares, is 190 cm⁻¹.", "Optical vibrations at Γ, without the longitudinal shift, run from 89 to 1132 cm⁻¹, and number 69. The lowest one's kinetic energy is 73% Nd and 23% O, and the highest one's 58% O and 41% P. With the field that a long polar wave brings, the highest frequency in any direction is 1211 cm⁻¹."]}, "run_times": {"this_calculation": ["Our DFT code, HSE06+D3 DFPT Γ-point phonons with their ground state (24 atoms, 12 k-points): 28 min on 16 vCPUs (Intel Xeon).", "Our DFT code, r²SCAN DFPT Γ-point phonons with their ground state, 2 runs (24 atoms): 3.0 min (12 k-points) and 4.8 min (36 k-points) on 16 vCPUs.", "Our DFT code, HSE06 single point (24 atoms, 12 k-points): 47 s on 16 vCPUs (AMD EPYC).", "Our DFT code, HSE06 DFPT permittivity and Born charges with their ground state (24 atoms, 12 k-points): 4.3 min on 16 vCPUs (Intel Xeon).", "Together these used 11 vCPU-hours."]}}